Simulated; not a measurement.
{"material": "amorphous SiO₂/largely crystalline HfO₂ with an oxide layer of 75% In and 25% Ca", "family": "dipole layers between amorphous silica and largely crystalline hafnia", "design": {"dopant": "Ca", "codopant": "In", "share": 75}, "added_cations_1e14_per_cm2": {"Ca": 1.81, "In": 5.44}, "method": "Learned potentials made this structure. NEP89 quenched the two films, and PET-MAD relaxed them, and then, with every mass set to 25 u, melted the middle of the stack at 5000 K, held it at 3200 K for 4.5 ps, cooled it to 1400 K in 9 ps and then to 100 K, and relaxed it. r²SCAN at 500 eV (PAW, Γ point, dipole correction) then relaxed it for up to 12 steps, towards 0.12 eV/Å. Atoms tagged 0 stayed where the potentials put them, and those tagged 2 moved as one body. The undoped stacks' and crystalline oxides' values were calculated beforehand in the DFT code, with the same PAW files. A threshold shift is the vacuum step of a blank, which is the same stack with a layer of HfO₂, less this stack's.", "check_against_measurements": "This method missed its check: for six elements, differences between mean shifts were 0.32 V off, where 0.25 was allowed and predicting no change gives 0.44. That supports a large change's direction, and not its size. The other quantities are unchecked. No measured shift was compared for Ca. No measured shift was compared for In.", "limits": "There is no silicon channel, gate metal or fixed charge, and the layer was put at the interface by hand. The potentials have no explicit long-range electrostatics. PET-MAD's energies favour large dipoles more than r²SCAN's do, so it probably exaggerates differences between layers. The slab's free faces can set its gap. The melt's height is fixed by an assumed volume for each oxide, which the added thickness mostly repeats.", "note": "This is one small glass. Its step scatters from glass to glass by 0.6 to 1.2 V, depending on the layer, so only the mean of many is a prediction. A state's shares are as the DFT code divides it among the atoms, and another division would give other shares.", "zero_of_the_shifts": "The blank only adds HfO₂ to HfO₂, which should shift nothing, yet its vacuum step lies 0.26 ± 0.05 V from that of the stack with no layer, for an unknown cause. So the zero of these shifts is unsure by about that much, and those from the blank were mostly more negative than the measured ones.", "threshold_shift_of_all_cells_V": {"mean": -0.485, "standard_error": 0.079, "cells": 127, "mean_from_the_stack_with_no_layer": -0.219}, "r2SCAN": {"vacuum_step_hafnia_less_silica_eV": -1.886, "slab_gap_eV": 2.267, "highest_filled_state_shares": {"O": 0.94, "Si": 0.04, "Hf": 0.0, "In": 0.0, "Ca": 0.02}, "lowest_empty_state_shares": {"O": 0.52, "Si": 0.02, "Hf": 0.08, "In": 0.36, "Ca": 0.01}, "threshold_shift_V": 0.278, "largest_force_left_eV_per_angstrom": 3.195, "dopants": {"Ca": {"effective_coordination_number": 4.64, "oxygen_bond_angstrom": 2.347, "share_of_its_oxygens_on_Si": 0.55, "share_of_its_oxygens_on_Hf": 0.64}, "In": {"effective_coordination_number": 3.89, "oxygen_bond_angstrom": 2.077, "share_of_its_oxygens_on_Si": 0.53, "share_of_its_oxygens_on_Hf": 0.42}}, "Si_O_Si_bridges": 41, "oxygens_on_one_Si": 14, "O_O_bonds": 0}, "structure_from_the_learned_potentials": {"cell_angstrom": [10.5, 10.5, 29.0], "elements": "O O O Si O Si O Si O O O Si Si O Si O Si O O Si O O O Si Si O O O Si Si O Si O Si O Si O Si O Si O O Si O Si O O O O Si O O O O O O O O O O Si O Si O Si O O O O O Si O Hf Hf O Hf O O O O O O Hf O Hf Hf O Hf O Hf O O O O O Hf Hf Hf O O Hf O Hf O O O O Hf Hf O O O Hf O O O Hf O O Hf O O O Hf O O O O O O Hf O Hf O O O Hf O O Hf O O Hf O O O O O O O In In Ca O O Ca O In In In O In O", "tags": "1110100110100011111010010000001110010101011001001011010100111100100011102221121221221211112211121112121211212121221211222122212121112122121212211111111111111111111", "positions_angstrom": [[2.579, 5.819, 10.107], [4.798, 0.244, 10.002], [6.116, 8.02, 10.452], [3.048, 6.274, 8.634], [5.64, 5.572, 9.843], [3.704, 4.766, 6.169], [3.866, 1.414, 7.68], [5.267, 8.002, 11.875], [0.995, 10.486, 12.811], [5.513, 8.206, 5.555], [9.127, 5.203, 12.624], [8.765, 9.824, 6.487], [5.03, 0.634, 8.496], [2.208, 0.648, 5.731], [3.669, 10.428, 11.093], [6.548, 0.809, 12.035], [5.62, 7.078, 9.2], [10.411, 8.224, 12.865], [8.371, 1.447, 10.055], [8.962, 6.721, 6.678], [4.698, 6.5, 12.097], [8.94, 5.704, 7.958], [10.147, 10.12, 5.643], [3.287, 2.335, 16.126], [7.987, 1.631, 8.474], [7.657, 6.452, 5.708], [0.04, 3.918, 9.115], [5.44, 9.821, 7.605], [5.764, 9.775, 5.998], [8.961, 4.293, 8.755], [4.014, 8.998, 11.794], [6.047, 8.566, 14.804], [0.641, 1.405, 9.052], [3.611, 1.467, 6.079], [2.461, 5.691, 5.566], [5.342, 5.18, 11.399], [8.666, 0.412, 7.677], [8.049, 1.236, 11.648], [1.766, 6.825, 7.813], [1.019, 10.359, 9.286], [6.324, 6.992, 7.752], [8.226, 4.381, 10.192], [2.637, 4.54, 11.084], [6.371, 1.542, 8.547], [6.106, 6.777, 6.146], [8.96, 10.481, 12.209], [8.414, 3.063, 7.825], [5.112, 5.533, 5.743], [2.379, 10.284, 10.141], [1.471, 6.856, 6.204], [6.12, 8.228, 13.22], [0.032, 9.529, 10.328], [4.819, 0.511, 5.403], [1.799, 4.812, 12.445], [8.879, 8.308, 7.083], [4.157, 4.103, 11.509], [3.632, 4.993, 7.79], [3.628, 3.132, 5.757], [2.47, 3.751, 16.172], [0.136, 2.378, 11.476], [10.343, 9.679, 11.943], [7.578, 8.615, 15.262], [1.202, 9.896, 6.149], [1.726, 8.403, 5.67], [8.169, 4.228, 11.82], [1.096, 9.805, 7.754], [4.09, 7.516, 8.833], [7.354, 10.024, 5.67], [8.238, 2.7, 12.379], [2.211, 3.189, 10.302], [0.656, 2.71, 10.026], [10.402, 6.494, 5.937], [4.119, 9.468, 23.163], [9.376, 9.463, 23.175], [5.266, 0.715, 23.597], [3.135, 9.485, 19.512], [9.449, 0.922, 18.988], [0.34, 2.463, 21.779], [6.954, 2.462, 17.997], [5.592, 5.967, 21.778], [5.262, 4.217, 23.592], [4.495, 5.983, 17.821], [4.115, 5.964, 23.163], [8.122, 2.463, 21.592], [5.695, 0.807, 18.389], [1.457, 0.715, 22.061], [4.231, 7.703, 19.569], [0.458, 7.639, 18.366], [9.524, 3.44, 16.306], [8.522, 5.825, 19.43], [0.343, 9.464, 21.78], [8.117, 5.966, 21.592], [1.883, 6.108, 17.813], [10.288, 0.211, 15.846], [4.208, 4.053, 19.393], [1.452, 7.713, 22.057], [5.791, 4.367, 18.103], [2.786, 2.526, 19.422], [4.047, 2.295, 14.713], [2.826, 0.719, 23.536], [0.637, 0.554, 17.806], [0.019, 7.709, 23.59], [3.091, 5.859, 19.431], [5.262, 7.715, 23.594], [6.981, 4.234, 19.923], [4.216, 0.802, 19.726], [8.08, 0.715, 23.554], [5.679, 7.664, 18.117], [4.116, 2.464, 23.165], [1.679, 0.606, 19.808], [2.865, 5.961, 21.574], [9.846, 6.05, 17.787], [1.453, 4.213, 22.058], [2.871, 9.476, 21.576], [6.995, 0.694, 19.974], [5.597, 9.468, 21.784], [8.348, 2.53, 19.536], [7.024, 6.046, 18.084], [2.822, 4.216, 23.532], [9.374, 2.46, 23.175], [0.337, 5.962, 21.775], [7.134, 1.324, 15.149], [8.077, 7.715, 23.549], [6.707, 4.215, 22.074], [0.019, 4.212, 23.593], [4.222, 2.193, 17.516], [2.869, 2.462, 21.574], [0.793, 5.621, 15.234], [2.823, 7.717, 23.526], [9.779, 9.229, 17.888], [8.38, 9.447, 19.432], [1.8, 4.26, 19.984], [9.371, 5.961, 23.174], [9.492, 7.639, 19.802], [8.076, 4.214, 23.548], [8.126, 9.472, 21.593], [0.534, 4.506, 16.897], [0.023, 0.712, 23.596], [1.728, 7.709, 19.952], [6.711, 0.716, 22.078], [4.57, 9.582, 17.879], [5.596, 2.465, 21.785], [6.706, 7.716, 22.075], [5.18, 7.685, 15.913], [2.234, 8.198, 15.223], [7.104, 9.816, 17.807], [6.908, 7.999, 19.787], [1.871, 9.326, 17.874], [5.983, 4.263, 16.143], [3.638, 1.008, 12.279], [0.305, 6.034, 13.267], [3.473, 9.56, 16.083], [1.808, 2.184, 12.863], [1.241, 2.488, 18.048], [2.385, 0.909, 16.201], [3.203, 6.038, 15.778], [5.143, 9.97, 14.876], [0.745, 9.382, 14.534], [8.262, 10.32, 16.039], [5.38, 1.181, 13.613], [6.63, 4.669, 12.184], [7.622, 3.189, 15.75], [9.506, 4.075, 19.372]]}, "structure_after_r2SCAN": {"cell_angstrom": [10.5, 10.5, 29.0], "elements": "O O O Si O Si O Si O O O Si Si O Si O Si O O Si O O O Si Si O O O Si Si O Si O Si O Si O Si O Si O O Si O Si O O O O Si O O O O O O O O O O Si O Si O Si O O O O O Si O Hf Hf O Hf O O O O O O Hf O Hf Hf O Hf O Hf O O O O O Hf Hf Hf O O Hf O Hf O O O O Hf Hf O O O Hf O O O Hf O O Hf O O O Hf O O O O O O Hf O Hf O O O Hf O O Hf O O Hf O O O O O O O In In Ca O O Ca O In In In O In O", "tags": "1110100110100011111010010000001110010101011001001011010100111100100011102221121221221211112211121112121211212121221211222122212121112122121212211111111111111111111", "positions_angstrom": [[2.547, 5.924, 10.124], [4.728, 0.323, 10.009], [6.177, 8.152, 10.3], [3.048, 6.274, 8.634], [5.629, 5.666, 9.937], [3.704, 4.766, 6.169], [3.866, 1.414, 7.68], [5.463, 8.244, 11.769], [0.996, 10.153, 12.675], [5.513, 8.206, 5.555], [8.793, 5.198, 12.886], [8.765, 9.824, 6.487], [5.03, 0.634, 8.496], [2.208, 0.648, 5.731], [3.618, 10.508, 11.133], [6.629, 1.101, 11.746], [5.62, 7.126, 9.176], [10.098, 8.111, 12.482], [8.544, 1.58, 9.97], [8.962, 6.721, 6.678], [5.086, 6.718, 12.282], [8.94, 5.704, 7.958], [10.147, 10.12, 5.643], [3.581, 3.47, 15.483], [7.987, 1.631, 8.474], [7.657, 6.452, 5.708], [0.04, 3.918, 9.115], [5.44, 9.821, 7.605], [5.764, 9.775, 5.998], [8.961, 4.293, 8.755], [4.076, 9.065, 11.774], [6.566, 9.488, 14.278], [0.763, 1.457, 8.908], [3.611, 1.467, 6.079], [2.461, 5.691, 5.566], [5.296, 5.311, 11.487], [8.666, 0.412, 7.677], [8.177, 1.334, 11.515], [1.766, 6.825, 7.813], [1.034, 10.409, 9.242], [6.324, 6.992, 7.752], [8.268, 4.547, 10.218], [2.503, 4.605, 11.057], [6.371, 1.542, 8.547], [6.106, 6.777, 6.146], [8.974, 10.565, 12.101], [8.414, 3.063, 7.825], [5.112, 5.533, 5.743], [2.321, 10.294, 10.203], [1.471, 6.856, 6.204], [6.515, 8.798, 12.824], [-0.069, 9.602, 10.147], [4.819, 0.511, 5.403], [1.46, 4.838, 12.262], [8.879, 8.308, 7.083], [4.006, 4.386, 11.64], [3.632, 4.993, 7.79], [3.628, 3.132, 5.757], [2.738, 4.884, 15.492], [0.309, 2.218, 11.378], [10.253, 9.607, 11.762], [8.123, 9.633, 14.651], [1.202, 9.896, 6.149], [1.726, 8.403, 5.67], [8.086, 4.227, 11.775], [1.096, 9.805, 7.754], [4.09, 7.516, 8.833], [7.354, 10.024, 5.67], [8.472, 2.758, 12.294], [2.277, 3.306, 10.149], [0.766, 2.702, 9.941], [10.402, 6.494, 5.937], [4.712, 10.598, 22.463], [9.968, 10.594, 22.475], [5.858, 1.846, 22.897], [3.699, 10.635, 18.812], [9.912, 2.072, 18.16], [0.932, 3.594, 21.078], [7.349, 3.621, 17.424], [6.184, 7.097, 21.078], [5.854, 5.348, 22.892], [4.995, 7.098, 17.201], [4.708, 7.095, 22.462], [8.714, 3.594, 20.892], [6.209, 1.908, 17.601], [2.049, 1.846, 21.36], [4.799, 8.867, 18.911], [1.028, 8.765, 17.757], [10.02, 4.606, 15.456], [9.009, 7.036, 18.721], [0.935, 10.595, 21.08], [8.71, 7.097, 20.891], [2.337, 7.138, 17.204], [10.814, 0.918, 15.058], [4.748, 5.143, 18.71], [2.044, 8.844, 21.356], [6.338, 5.529, 17.416], [3.313, 3.616, 18.714], [4.521, 3.396, 14.2], [3.418, 1.85, 22.835], [1.103, 1.594, 17.016], [0.611, 8.84, 22.89], [3.64, 6.969, 18.754], [5.854, 8.846, 22.893], [7.605, 5.413, 19.248], [4.816, 1.909, 19.024], [8.672, 1.846, 22.853], [6.207, 8.82, 17.455], [4.709, 3.595, 22.465], [2.238, 1.743, 19.124], [3.457, 7.092, 20.873], [10.3, 7.279, 17.13], [2.046, 5.344, 21.358], [3.463, 10.606, 20.875], [7.552, 1.794, 19.252], [6.189, 10.598, 21.083], [8.821, 3.643, 18.805], [7.548, 7.196, 17.366], [3.415, 5.347, 22.831], [9.966, 3.591, 22.474], [0.929, 7.092, 21.074], [7.411, 2.403, 14.904], [8.669, 8.846, 22.848], [7.3, 5.346, 21.374], [0.611, 5.342, 22.892], [4.489, 3.251, 16.867], [3.462, 3.593, 20.874], [0.909, 7.061, 14.732], [3.415, 8.848, 22.825], [10.321, 10.329, 17.262], [8.903, 10.567, 18.748], [2.319, 5.363, 19.27], [9.964, 7.092, 22.474], [10.085, 8.778, 19.186], [8.668, 5.345, 22.848], [8.718, 10.603, 20.892], [0.874, 5.511, 16.57], [0.616, 1.843, 22.895], [2.329, 8.832, 19.277], [7.304, 1.847, 21.377], [5.013, 10.711, 17.116], [6.188, 3.596, 21.084], [7.299, 8.847, 21.375], [5.789, 8.626, 15.411], [2.707, 8.997, 14.928], [7.573, 10.805, 17.161], [7.542, 9.011, 19.138], [2.372, 10.473, 17.225], [6.488, 5.376, 15.49], [3.575, 1.129, 12.304], [0.151, 6.173, 13.013], [3.792, 10.627, 15.349], [1.437, 1.826, 13.148], [1.67, 3.571, 17.376], [2.682, 2.033, 15.42], [3.733, 7.0, 15.181], [5.608, 10.855, 14.313], [0.706, 8.951, 14.377], [8.754, 11.427, 15.313], [5.493, 2.096, 13.072], [6.488, 4.383, 12.11], [8.08, 4.332, 14.831], [10.028, 5.176, 18.344]]}, "run_times": ["melt and quench of 2 cells with the learned potential PET-MAD, 64 runs (163 atoms): 2,152 to 5,158 s each on 4 vCPUs (AMD EPYC, Intel Xeon).", "r²SCAN relaxation, 127 runs (163 atoms): 127 to 1,056 s each on 16 vCPUs (AMD EPYC, Intel Xeon).", "HSE06 single point, 4 runs (163 atoms): 449 to 488 s each on 16 vCPUs (AMD EPYC)."]}